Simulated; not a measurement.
{"material": "amorphous SiO₂/largely crystalline HfO₂ with an oxide layer of Sr", "family": "dipole layers between amorphous silica and largely crystalline hafnia", "design": {"dopant": "Sr", "codopant": null, "share": 50}, "added_cations_1e14_per_cm2": {"Sr": 7.26}, "method": "Learned potentials made this structure. NEP89 quenched the two films, and PET-MAD relaxed them, and then, with every mass set to 25 u, melted the middle of the stack at 5000 K, held it at 3200 K for 4.5 ps, cooled it to 1400 K in 9 ps and then to 100 K, and relaxed it. r²SCAN at 500 eV (PAW, Γ point, dipole correction) then relaxed it for up to 12 steps, towards 0.12 eV/Å. Atoms tagged 0 stayed where the potentials put them, and those tagged 2 moved as one body. The undoped stacks' and crystalline oxides' values were calculated beforehand in the DFT code, with the same PAW files. A threshold shift is the vacuum step of a blank, which is the same stack with a layer of HfO₂, less this stack's.", "check_against_measurements": "This method missed its check: for six elements, differences between mean shifts were 0.32 V off, where 0.25 was allowed and predicting no change gives 0.44. That supports a large change's direction, and not its size. The other quantities are unchecked. Measured with Sr alone, in other stacks: the most negative of five caps of unknown dose (Kirsch et al., Applied Physics Letters, 2008), whose shifts were 0.25 to 0.6 V in size (Sivasubramani et al., VLSI Symposium 2007).", "limits": "There is no silicon channel, gate metal or fixed charge, and the layer was put at the interface by hand. The potentials have no explicit long-range electrostatics. PET-MAD's energies favour large dipoles more than r²SCAN's do, so it probably exaggerates differences between layers. The slab's free faces can set its gap. The melt's height is fixed by an assumed volume for each oxide, which the added thickness mostly repeats.", "note": "This is one small glass. Its step scatters from glass to glass by 0.6 to 1.2 V, depending on the layer, so only the mean of many is a prediction. A state's shares are as the DFT code divides it among the atoms, and another division would give other shares.", "zero_of_the_shifts": "The blank only adds HfO₂ to HfO₂, which should shift nothing, yet its vacuum step lies 0.26 ± 0.05 V from that of the stack with no layer, for an unknown cause. So the zero of these shifts is unsure by about that much, and those from the blank were mostly more negative than the measured ones.", "threshold_shift_of_all_cells_V": {"mean": -1.185, "standard_error": 0.085, "cells": 127, "mean_from_the_stack_with_no_layer": -0.909}, "r2SCAN": {"vacuum_step_hafnia_less_silica_eV": -1.046, "slab_gap_eV": 4.551, "highest_filled_state_shares": {"O": 0.94, "Si": 0.0, "Hf": 0.04, "Sr": 0.02}, "lowest_empty_state_shares": {"O": 0.4, "Si": 0.0, "Hf": 0.6, "Sr": 0.0}, "threshold_shift_V": -0.546, "largest_force_left_eV_per_angstrom": 0.402, "dopants": {"Sr": {"effective_coordination_number": 5.1, "oxygen_bond_angstrom": 2.493, "share_of_its_oxygens_on_Si": 0.44, "share_of_its_oxygens_on_Hf": 0.62}}, "Si_O_Si_bridges": 44, "oxygens_on_one_Si": 8, "O_O_bonds": 0}, "structure_from_the_learned_potentials": {"cell_angstrom": [10.5, 10.5, 29.0], "elements": "O O O Si O Si O Si O O O Si Si O Si O Si O O Si O O O Si Si O O O Si Si O Si O Si O Si O Si O Si O O Si O Si O O O O Si O O O O O O O O O O Si O Si O Si O O O O O Si O O O O O Hf O Hf Hf Hf Hf O O O O Hf O O Hf O O Hf O O Hf O O Hf O O O Hf O O O O Hf O Hf Hf O O O Hf O Hf O Hf O Hf O O Hf O O O O O O O O O O Hf Hf O Hf O Hf O O Hf O O Sr O Sr Sr O Sr Sr O Sr O O O O Sr Sr", "tags": "0001011001011100000101101101110001101010100110110100101011000011010100011111211122112121222222122211211121212212221112121112222121121121221221121111111111111111", "positions_angstrom": [[5.747, 2.725, 7.674], [1.735, 3.892, 5.706], [0.318, 4.396, 7.852], [6.073, 3.286, 9.173], [6.294, 5.914, 7.535], [3.522, 3.92, 10.707], [9.874, 0.954, 10.112], [0.259, 4.372, 6.225], [9.318, 0.576, 5.444], [8.655, 6.641, 11.89], [5.131, 6.697, 5.439], [0.874, 8.742, 11.794], [0.956, 4.902, 9.277], [9.195, 1.434, 12.758], [8.843, 1.992, 6.104], [10.344, 5.91, 5.822], [7.461, 5.685, 8.637], [9.013, 8.357, 6.084], [1.593, 8.544, 7.808], [6.382, 9.593, 11.005], [6.5, 4.325, 5.484], [5.901, 9.139, 9.517], [10.043, 9.606, 12.185], [5.953, 2.95, 6.086], [1.844, 7.966, 9.267], [6.413, 8.202, 11.858], [3.918, 0.04, 8.671], [10.294, 5.067, 10.425], [10.225, 5.547, 14.682], [4.412, 9.008, 8.938], [9.634, 3.344, 5.614], [9.035, 6.769, 6.286], [1.346, 0.962, 8.477], [10.088, 5.922, 11.794], [3.804, 2.393, 11.301], [6.416, 5.857, 5.905], [10.138, 4.15, 15.463], [2.049, 9.017, 6.326], [6.232, 2.15, 10.318], [10.226, 0.905, 8.507], [6.992, 6.41, 10.007], [4.352, 7.884, 7.778], [3.193, 3.701, 6.434], [1.622, 6.385, 9.181], [7.053, 6.666, 11.624], [0.735, 9.336, 5.468], [3.331, 8.279, 9.958], [6.212, 5.842, 12.682], [9.304, 1.963, 7.673], [5.294, 1.741, 11.632], [8.743, 6.346, 7.859], [9.842, 10.011, 7.781], [10.321, 4.949, 13.08], [4.4, 3.028, 5.521], [7.804, 10.292, 11.071], [3.531, 5.275, 6.915], [4.808, 4.205, 9.692], [2.121, 3.916, 9.827], [7.236, 1.981, 5.769], [2.794, 10.474, 6.433], [9.833, 9.723, 6.18], [7.792, 6.409, 5.331], [9.231, 0.418, 11.526], [5.784, 2.21, 13.07], [3.943, 6.858, 6.541], [3.379, 4.906, 11.955], [7.516, 4.09, 8.954], [1.075, 6.482, 14.874], [2.828, 7.73, 5.728], [3.059, 2.506, 7.556], [2.815, 0.906, 7.786], [5.249, 0.084, 11.61], [2.286, 2.791, 20.041], [2.662, 1.783, 14.775], [5.852, 4.059, 15.859], [2.123, 9.09, 15.973], [0.444, 5.567, 23.239], [7.953, 10.3, 18.726], [0.34, 6.779, 19.573], [2.471, 3.976, 18.173], [2.195, 8.231, 22.134], [7.443, 5.568, 23.239], [2.226, 0.236, 19.807], [0.463, 7.872, 17.84], [7.444, 6.82, 21.655], [9.195, 2.34, 19.905], [9.193, 8.231, 22.137], [5.666, 2.782, 19.974], [7.442, 4.096, 21.851], [5.69, 2.98, 22.141], [0.442, 9.346, 21.851], [9.192, 4.42, 23.666], [7.445, 0.315, 23.245], [7.441, 1.569, 21.663], [0.805, 2.845, 17.975], [0.443, 0.314, 23.245], [5.698, 9.668, 23.666], [2.193, 4.418, 23.669], [3.372, 0.195, 15.656], [3.506, 0.089, 17.672], [7.446, 9.349, 21.848], [5.68, 7.564, 19.838], [7.602, 6.69, 19.406], [1.933, 5.563, 19.323], [5.688, 1.612, 23.617], [5.256, 10.356, 15.467], [2.191, 6.86, 23.607], [3.824, 6.697, 19.532], [5.693, 6.863, 23.609], [3.942, 5.567, 23.237], [5.723, 3.74, 17.794], [3.94, 4.094, 21.849], [9.191, 9.666, 23.669], [9.195, 1.61, 23.617], [2.007, 9.318, 18.304], [9.37, 5.533, 19.367], [9.177, 9.183, 17.741], [2.19, 1.608, 23.62], [0.6, 1.573, 19.507], [5.69, 4.422, 23.663], [3.945, 1.346, 19.514], [4.344, 5.014, 18.731], [5.549, 0.225, 19.612], [2.191, 2.977, 22.144], [0.443, 6.819, 21.654], [3.943, 6.82, 21.654], [2.196, 9.665, 23.664], [0.279, 10.476, 18.247], [9.196, 6.861, 23.611], [7.025, 5.154, 18.298], [2.171, 8.063, 19.995], [0.443, 1.567, 21.662], [3.524, 7.728, 17.797], [8.856, 9.862, 15.95], [9.191, 2.98, 22.143], [2.707, 6.908, 16.003], [3.94, 1.568, 21.662], [5.696, 8.231, 22.135], [9.022, 6.582, 14.864], [3.945, 0.315, 23.244], [3.948, 9.347, 21.85], [3.949, 2.597, 17.863], [7.264, 1.423, 19.554], [0.443, 4.094, 21.852], [9.206, 8.065, 19.991], [4.174, 3.778, 14.148], [2.058, 9.067, 12.785], [5.747, 9.268, 17.759], [0.559, 2.615, 13.768], [7.176, 2.303, 17.723], [9.134, 3.861, 17.675], [6.665, 6.24, 15.155], [0.654, 7.118, 12.005], [7.166, 1.178, 14.833], [4.191, 6.837, 14.813], [0.883, 8.856, 10.184], [2.66, 4.981, 16.482], [7.704, 7.73, 17.702], [3.868, 7.252, 12.427], [10.443, 8.692, 14.617]]}, "structure_after_r2SCAN": {"cell_angstrom": [10.5, 10.5, 29.0], "elements": "O O O Si O Si O Si O O O Si Si O Si O Si O O Si O O O Si Si O O O Si Si O Si O Si O Si O Si O Si O O Si O Si O O O O Si O O O O O O O O O O Si O Si O Si O O O O O Si O O O O O Hf O Hf Hf Hf Hf O O O O Hf O O Hf O O Hf O O Hf O O Hf O O O Hf O O O O Hf O Hf Hf O O O Hf O Hf O Hf O Hf O O Hf O O O O O O O O O O Hf Hf O Hf O Hf O O Hf O O Sr O Sr Sr O Sr Sr O Sr O O O O Sr Sr", "tags": "0001011001011100000101101101110001101010100110110100101011000011010100011111211122112121222222122211211121212212221112121112222121121121221221121111111111111111", "positions_angstrom": [[5.747, 2.725, 7.674], [1.735, 3.892, 5.706], [0.318, 4.396, 7.852], [6.081, 3.291, 9.16], [6.294, 5.914, 7.535], [3.471, 3.788, 10.576], [9.893, 0.948, 10.108], [0.259, 4.372, 6.225], [9.318, 0.576, 5.444], [8.667, 6.851, 11.841], [5.131, 6.697, 5.439], [0.98, 8.708, 11.901], [0.977, 4.939, 9.234], [8.728, 1.229, 12.61], [8.843, 1.992, 6.104], [10.344, 5.91, 5.822], [7.461, 5.685, 8.637], [9.013, 8.357, 6.084], [1.593, 8.544, 7.808], [6.44, 9.486, 10.868], [6.5, 4.325, 5.484], [5.947, 9.091, 9.38], [10.212, 9.693, 12.224], [5.953, 2.95, 6.086], [1.9, 7.955, 9.261], [6.337, 8.161, 11.8], [3.918, 0.04, 8.671], [10.297, 5.241, 10.321], [9.48, 5.183, 14.457], [4.428, 9.017, 8.909], [9.634, 3.344, 5.614], [9.035, 6.769, 6.286], [1.346, 0.962, 8.477], [10.022, 5.957, 11.746], [3.746, 2.211, 10.994], [6.416, 5.857, 5.905], [9.303, 3.765, 15.157], [2.049, 9.017, 6.326], [6.278, 2.142, 10.277], [10.226, 0.905, 8.507], [7.022, 6.419, 9.987], [4.352, 7.884, 7.778], [3.193, 3.701, 6.434], [1.767, 6.364, 9.134], [7.052, 6.667, 11.601], [0.735, 9.336, 5.468], [3.376, 8.296, 9.953], [6.158, 5.78, 12.54], [9.304, 1.963, 7.673], [5.243, 1.679, 11.483], [8.743, 6.346, 7.859], [9.842, 10.011, 7.781], [9.901, 4.766, 12.85], [4.4, 3.028, 5.521], [7.977, 9.895, 10.769], [3.531, 5.275, 6.915], [4.788, 4.185, 9.643], [2.062, 3.854, 9.728], [7.236, 1.981, 5.769], [2.794, 10.474, 6.433], [9.833, 9.723, 6.18], [7.792, 6.409, 5.331], [9.173, 0.277, 11.424], [5.49, 2.165, 12.963], [3.943, 6.858, 6.541], [3.276, 4.698, 11.865], [7.516, 4.09, 8.954], [0.266, 6.108, 14.793], [2.828, 7.73, 5.728], [3.059, 2.506, 7.556], [2.815, 0.906, 7.786], [5.385, 0.039, 11.472], [1.506, 2.345, 19.529], [2.035, 1.262, 14.308], [5.167, 3.601, 15.552], [1.332, 8.532, 15.515], [-0.339, 5.107, 22.744], [7.135, 9.786, 18.351], [-0.426, 6.356, 19.077], [1.699, 3.497, 17.641], [1.412, 7.771, 21.639], [6.66, 5.107, 22.744], [1.454, -0.219, 19.268], [-0.366, 7.458, 17.369], [6.662, 6.36, 21.16], [8.42, 1.883, 19.417], [8.41, 7.77, 21.642], [4.894, 2.315, 19.494], [6.659, 3.636, 21.356], [4.908, 2.52, 21.646], [-0.34, 8.886, 21.356], [8.409, 3.959, 23.171], [6.662, -0.145, 22.75], [6.658, 1.109, 21.168], [0.034, 2.365, 17.447], [-0.339, -0.146, 22.75], [4.915, 9.208, 23.171], [1.41, 3.957, 23.173], [2.651, -0.478, 14.841], [2.724, -0.426, 17.03], [6.663, 8.888, 21.353], [4.887, 7.117, 19.368], [6.817, 6.263, 18.955], [1.119, 5.137, 18.681], [4.905, 1.152, 23.122], [4.566, 9.866, 14.912], [1.409, 6.4, 23.111], [3.035, 6.247, 19.07], [4.91, 6.402, 23.114], [3.159, 5.107, 22.742], [4.953, 3.265, 17.448], [3.157, 3.634, 21.354], [8.408, 9.206, 23.174], [8.412, 1.15, 23.122], [1.241, 8.897, 17.728], [8.586, 5.118, 18.923], [8.38, 8.724, 17.357], [1.408, 1.147, 23.124], [-0.175, 1.117, 19.002], [4.908, 3.962, 23.168], [3.144, 0.87, 18.99], [3.538, 4.549, 18.286], [4.742, -0.232, 19.105], [1.408, 2.517, 21.649], [-0.34, 6.359, 21.158], [3.161, 6.36, 21.158], [1.413, 9.205, 23.169], [-0.521, 10.042, 17.761], [8.413, 6.4, 23.116], [6.242, 4.711, 17.891], [1.39, 7.61, 19.496], [-0.34, 1.107, 21.167], [2.79, 7.271, 17.344], [8.021, 9.458, 15.592], [8.408, 2.519, 21.648], [2.053, 6.438, 15.613], [3.157, 1.108, 21.166], [4.913, 7.771, 21.64], [8.264, 6.19, 14.593], [3.163, -0.146, 22.749], [3.165, 8.887, 21.355], [3.185, 2.131, 17.374], [6.48, 0.933, 19.095], [-0.34, 3.634, 21.356], [8.419, 7.638, 19.501], [3.505, 3.293, 13.955], [2.225, 9.026, 12.852], [4.936, 8.834, 17.22], [-0.008, 2.315, 13.7], [6.417, 1.803, 17.271], [8.333, 3.398, 17.331], [6.034, 5.796, 15.119], [0.643, 7.092, 12.164], [6.497, 0.87, 14.753], [3.625, 6.456, 14.538], [0.956, 8.747, 10.281], [1.987, 4.429, 15.909], [6.898, 7.26, 17.222], [3.957, 6.978, 12.251], [9.562, 8.236, 14.322]]}, "run_times": ["melt and quench of 2 cells with the learned potential PET-MAD, 64 runs (160 atoms): 2,060 to 5,392 s each on 4 vCPUs (AMD EPYC, Intel Xeon).", "r²SCAN relaxation, 127 runs (160 atoms): 83 to 706 s each on 16 vCPUs (AMD EPYC, Intel Xeon).", "HSE06 single point, 4 runs (160 atoms): 406 to 810 s each on 16 vCPUs (AMD EPYC, Intel Xeon)."]}